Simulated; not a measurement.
{"formula": "BaAg2Te2", "space_group": "P-1", "property": "band gap under pressure", "method": {"name": "r²SCAN+rVV10, from cells of slightly less and more volume with the shape and atoms relaxed, at 0 K", "program": "dft", "known_error": "In our tests of r²SCAN on nine mostly stiff crystals without moments, the gap's dE/d ln V was on average 1.0 eV from the measured one and its dE/dP 7 meV per GPa, though a soft crystal's error per GPa can be many times that."}, "notes": ["The slopes leave out spin–orbit coupling, which can change them.", "The remaining notes are on the crystal's structure and ground state.", "r²SCAN+rVV10 puts Cu's and Ag's filled d levels too high, so such a compound's gap is typically 0.6 to 1.1 eV too narrow, and can close.", "With spin–orbit coupling a gap in r²SCAN+rVV10 is usually too narrow, so it needn't be nearer the real one than the gap without."], "caution": "The crystal's structure or ground state is in some doubt; see the notes after the results.", "structure": {"cell": {"a": 4.771, "b": 7.091, "c": 9.355, "alpha": 83.93, "beta": 77.74, "gamma": 81.77}, "sites": [["Ag", "2i", 0.0798, 0.1527, 0.0719], ["Ag", "2i", 0.3916, 0.3713, 0.2129], ["Ba", "2i", 0.2359, 0.2369, 0.6477], ["Te", "2i", 0.1558, 0.7421, 0.6322], ["Te", "2i", 0.3696, 0.754, 0.089]], "relaxed_in": "r²SCAN+rVV10", "starting_structure": "a calculated one from the Alexandria database"}, "values": {"gap_slope_with_pressure_meV_per_GPa": 40.4, "gap_slope_with_log_volume_eV": -1.48, "least_direct_gap_slope_with_log_volume_eV": -1.48, "hydrostatic_bulk_modulus_GPa": 36.6}, "ground_state": {"method": "r²SCAN+rVV10", "program": "dft", "energy_above_hull_meV_per_atom": 44, "band_gap_eV": 1.31, "band_gap_with_spin_orbit_eV": 1.17, "magnetic_order": "none"}, "notes_on_the_results": {"notes": ["With 2% less and more volume (steps of 0.02 in ln V), and the shape and atoms relaxed, the pressure changes by +0.73 and −0.74 GPa, which is a bulk modulus of 36.6 GPa. Each 1% of volume changes a by 0.35%, b by 0.51% and c by −0.02%, and the angles too.", "The r²SCAN+rVV10 gap changes by +26 meV when squeezed and by −33 meV when stretched, so dE/d ln V is −1.48 eV and dE/dP is 40.4 meV per GPa.", "The gap stays direct, so the least direct gap has nearly the same slope.", "The remaining notes are on the crystal's structure and ground state.", "The crystal lies 44 meV per atom above another structure of this formula, one from the Materials Project in space group Pnma."]}, "run_times": {"this_property": ["r²SCAN+rVV10 relaxation in a fixed cell, 11 runs (10 atoms, 128 k-points): from 13 s (4 steps) to 65 s (3 steps) on 16 vCPUs, summing to 5.4 min.", "r²SCAN+rVV10 single point with band energies, 3 runs (10 atoms, bands at 82 k-points): from 12 s to 15 s (both of those: 32 k-points) on 16 vCPUs, summing to 42 s.", "Together these used 97 vCPU-minutes."]}}